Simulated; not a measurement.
{"formula": "Zr6NiTe2", "space_group": "P-62m", "property": "electric field gradients and quadrupole couplings", "method": {"name": "r²SCAN", "program": "our DFT code", "known_error": "In our tests on 74 crystals, 83 quadrupole couplings of various elements lay typically 10% from the measured ones, and within 25% four times in five, though small ones can be far off."}, "notes": ["The gradients are for atoms at rest. Vzz is the tensor's principal value of largest size. A coupling is the size of eQVzz/h, for the isotope's tabulated quadrupole moment Q (Stone, IAEA, INDC(NDS)-0833, 2021). A site's number counts its element's sites in the structure's order.", "Spin–orbit coupling is left out, which can move the gradients at and beside Te. In our tests it moved some heavy elements' by next to nothing, and Bi's in Bi₂Se₃ by over half.", "The gradient at Ni is less sure than the known error says. In our repeats of gradients over 0.3 × 10²¹ V/m² that passed our other checks, our DFT code's and VASP's sizes differed by over a quarter at 17 of 48 sites of Ni and 12 of 44 of Ir, against 4% of all others."], "caution": "Some of these results are doubtful; see the notes after them.", "structure": {"cell": {"a": 7.709, "c": 3.717}, "sites": [["Zr", "3f", 0.407, 0, 0], ["Zr", "3g", 0.7621, 0, 0.5], ["Ni", "1a", 0, 0, 0], ["Te", "2d", "1/3", "2/3", 0.5]], "relaxed_in": "r²SCAN", "starting_structure": "a calculated one from the Materials Project"}, "values": {"sites": {"Zr1": {"Vzz_1e21_V_per_m2": -8.4, "asymmetry": 0.65, "isotope": "91Zr", "quadrupole_coupling_size_MHz": 35.8, "highest_NQR_line_MHz": 10.0}, "Zr2": {"Vzz_1e21_V_per_m2": -5.43, "asymmetry": 0.66, "isotope": "91Zr", "quadrupole_coupling_size_MHz": 23.1, "highest_NQR_line_MHz": 6.46}, "Ni": {"Vzz_1e21_V_per_m2": 2.2, "asymmetry": 0.0, "Vzz_axis": "along c", "isotope": "61Ni", "quadrupole_coupling_size_MHz": 8.63, "highest_NQR_line_MHz": 4.31}, "Te": {"Vzz_1e21_V_per_m2": -5.56, "asymmetry": 0.0}}}, "ground_state": {"method": "r²SCAN", "program": "our DFT code", "energy_above_hull_meV_per_atom": 0, "magnetic_order": "none"}, "notes_on_the_results": {"notes": ["By Löwdin's projections, Ni's d orbitals hold 8.72 electrons, and dxy + dx²−y² − (dxz + dyz)/2 − dz² is +0.09, with z along the axis of Vzz. These counts move charge from anions to cations, so they compare only between sites with like neighbours, and to about 0.03 electron. A positive imbalance makes Vzz more positive, but uneven p orbitals, which aren't counted, often outweigh it.", "At Zr1, Zr2 and Te, a coarser mesh of k-points may change the gradient by up to a quarter, or by 0.04 × 10²¹ V/m² where it is small."]}, "run_times": {"this_property": ["Our DFT code, r²SCAN single point with electric field gradients (9 atoms, 2,662 k-points): 28 s on 16 vCPUs (AMD EPYC).", "Our DFT code, r²SCAN single point with electric field gradients (9 atoms, 1,377 k-points): 50 s on 4 vCPUs (AMD EPYC).", "Our DFT code, r²SCAN single point (9 atoms, 637 k-points): 40 s on 4 vCPUs (AMD EPYC).", "Together these used 13 vCPU-minutes."]}}